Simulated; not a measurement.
{"formula": "CoNi9Cu2", "space_group": "P4/mmm", "property": "plasma frequency and Fermi velocity", "method": {"name": "r²SCAN", "program": "The DFT code and BoltzTraP2 26.3.1", "known_error": "In our tests on 28 metals, its plasma frequencies missed the measured ones by 13% in the median and were mostly too high, most of all in the magnets Fe and FeSn, at 1.7 and 2.6 times the measured."}, "notes": ["BoltzTraP2 interpolated the bands from 6669 irreducible k-points. The sums over the Fermi surface are at 300 K, without spin–orbit coupling. The plasma frequency is Drude's, unscreened. All electrons are taken to have one mean free path λ, which isn't calculated. Correlations that make electrons heavier are left out.", "These are the figures of the magnetic order that is given, and can change much with that order.", "The remaining notes are on the crystal's structure and ground state.", "r²SCAN puts the magnetic metals Cr, Fe and Co too low in energy beside many of their compounds, so one that has been made can seem unstable, most of all where that element is among its competing phases.", "r²SCAN can give a metal moments that are too large, or that the real one lacks, and can choose the wrong order."], "values": {"plasma_frequency_eV": 5.87, "rms_fermi_velocity_1e5_m_per_s": 3.97, "resistivity_times_mean_free_path_1e-16_ohm_m2": 8.08, "lowest_plasma_frequency_eV": 5.82, "highest_plasma_frequency_eV": 5.9, "resistivity_times_mean_free_path_along_best_axis_1e-16_ohm_m2": 7.8, "resistivity_times_mean_free_path_along_worst_axis_1e-16_ohm_m2": 8.68, "spin_polarisation_of_current_percent": 68}, "structure": {"cell": {"a": 3.495, "c": 10.469}, "sites": [["Co", "1a", 0, 0, 0], ["Ni", "1c", 0.5, 0.5, 0], ["Ni", "2e", 0, 0.5, 0.5], ["Ni", "2h", 0.5, 0.5, 0.3325], ["Ni", "4i", 0, 0.5, 0.1638], ["Cu", "2g", 0, 0, 0.3332]], "relaxed_in": "r²SCAN", "starting_structure": "a calculated one from the Alexandria database"}, "ground_state": {"method": "r²SCAN", "program": "dft", "energy_above_hull_meV_per_atom": 38, "magnetic_order": "ferromagnetic"}, "notes_on_the_results": {"notes": ["The plasma frequency is 5.90 eV in the ab plane and 5.82 along c, with a root mean square of 5.87.", "The resistivity times λ is 7.80 × 10⁻¹⁶ Ω m² in the ab plane and 8.68 along c, with a harmonic mean of 8.08.", "The mean plasma frequency is 5.38 eV for the majority spin and 2.35 eV for the minority spin, which add in squares. In these sums the two spins have 0.15 and 0.74 states per eV and atom, with root-mean-square velocities of 8.82 and 1.74 × 10⁵ m/s. With one relaxation time, the current's spin polarisation is 68%, in favour of the majority spin."]}, "run_times": {"this_property": ["r²SCAN single point with band energies, 42 runs (12 atoms, 726 k-points, spin-polarised): from 27 s (bands at 193 k-points) to 91 s (bands at 318 k-points) on 16 vCPUs (Intel Xeon), summing to 32 min.", "BoltzTraP2, band interpolation and Boltzmann transport, 5 runs (12 atoms, 27 bands): from 37 s (72 irreducible k-points) to 89 s (2,470 irreducible k-points) on 4 vCPUs (AMD EPYC), summing to 4.4 min.", "BoltzTraP2, band interpolation and Boltzmann transport (12 atoms, 27 bands, 6,669 irreducible k-points): 4.3 min on 32 vCPUs (Intel Xeon).", "Together these used 11 vCPU-hours."]}}